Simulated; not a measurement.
{"formula": "La5CdSi2", "space_group": "I4/mcm", "property": "orbital make-up of the electronic states", "method": {"name": "r²SCAN, with Löwdin's projections of the states", "program": "our DFT code", "known_error": "In our tests on 61 crystals, our DFT code and VASP agreed within 0.05 eV on a centre and 1 point on a share nine times in ten, but another choice of orbitals often changes a share by 10 to 60% of itself, and typically moves a centre by 0.1 eV, or by 0.3 for an early metal's d and 0.7 for a metal's p."}, "notes": ["Our DFT code projects the states on free atoms' orbitals, made orthogonal by Löwdin's method, and our own script averages over energy, so counts and shares are approximate.", "A shell's centre is the mean energy of the middle 80% of its filled states, over all its element's atoms, and its marks are the means around their 10% and 90% points. Its count includes its share of the bonds, so a formally empty shell has one too.", "In our tests against measurement (in arXiv:1505.05245 and arXiv:2007.11150), r²SCAN put the d states of Zn and Cd 1.6 to 3.2 eV too high.", "Energies are from the Fermi level, and states are counted down to −12 eV, or −17 for La 5d, Cd 4d and Si 3p. A shell may have gaps between its marks, so its centre is a mean and needn't be a level. Weight in a distant band can pull a mark far out, and the centre too.", "Densities of states are of both spins, and are converged to about 5%, except beside narrow peaks and in dips. Those at the Fermi level are averaged over about 0.1 eV, so beside a steep edge they take in its tail.", "The rest of the states lies in shells that aren't named, such as most elements' outer s, or in no orbital, as between the atoms. Most metals' empty p shells aren't projected on, so their neighbours' counts and shares take in part of that weight.", "The d shell of La is wide enough to take in part of the neighbours' states, so its weight in the filled states and at the Fermi level can be too high.", "The f shell of La is empty in the free atom, so its count is mixed in from other states, and its weight in the filled states and at the Fermi level depends much on the projection."], "values": {"filled_shells": {"La 5d": {"electrons_per_atom": 2.2, "centre_eV": -1.3, "lower_mark_eV": -4.6, "upper_mark_eV": -0.2}, "La 4f": {"electrons_per_atom": 0.1, "centre_eV": -1.05, "lower_mark_eV": -3.8, "upper_mark_eV": -0.2}, "Cd 4d": {"electrons_per_atom": 9.9, "centre_eV": -8.66, "lower_mark_eV": -8.7, "upper_mark_eV": -8.6}, "Si 3p": {"electrons_per_atom": 2.8, "centre_eV": -2.05, "lower_mark_eV": -3.7, "upper_mark_eV": -0.7}}, "states_at_the_fermi_level_per_eV_per_atom": 0.88, "mean_states_per_eV_per_atom_in_ranges_from_the_fermi_level": {"−1.5 to 0 eV": 0.92, "−0.3 to 0 eV": 0.95, "0 to 0.3 eV": 1.11, "0 to 1.5 eV": 1.12}, "shares_at_the_fermi_level_percent": {"La 5d": 75, "Si 3p": 7, "La 4f": 6, "the rest": 11}, "states_at_the_fermi_level_per_eV_per_atom_of_its_element": {"La 5d": 1.05, "La 4f": 0.09, "Cd 4d": 0.016, "Si 3p": 0.25}}, "structure": {"cell": {"a": 8.009, "c": 15.218}, "sites": [["La", "4c", 0, 0, 0], ["La", "16l", 0.1779, 0.6779, 0.1385], ["Cd", "4a", 0, 0, 0.25], ["Si", "8h", 0.3873, 0.8873, 0]], "relaxed_in": "r²SCAN", "starting_structure": "a calculated one from the Alexandria database"}, "ground_state": {"method": "r²SCAN", "program": "our DFT code", "energy_above_hull_meV_per_atom": 14, "magnetic_order": "none"}, "notes_on_the_results": {"notes": ["Within 1.5 eV of the Fermi level the density of states, per eV and atom and averaged over about 0.1 eV, is highest (1.58) at +0.35 eV. Within 1.5 eV of the Fermi level it is lowest (0.50) at −1.15 eV."]}, "run_times": {"this_property": ["Our DFT code, r²SCAN single point with density of states (16 atoms, 5×5×5 k-mesh, 10×10×10 k-mesh for the density of states): 31 s on 16 vCPUs (AMD EPYC)."]}}